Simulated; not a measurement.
{"formula": "Ti5Pd4P4", "space_group": "I4/m", "property": "relaxed structure and formation energy", "method": {"name": "r²SCAN", "program": "dft", "known_error": "On compounds other than oxides and halides in our tests, it missed measured formation enthalpies by 0.06 eV per atom and volumes by 1.6% on average. Its competing phases and elements may have used any of our builds. Put on one zero, their energies agreed within 0.13 meV per atom in nine of ten, but about one magnetic run in fifty ended in another state."}, "notes": ["A learned potential took the relaxation's first steps, and DFT finished it. No distortion of lower symmetry was looked for, except any that an order of spins or orbitals brings, so the crystal may be unstable against one.", "The hull is built from a list of measured and predicted phases of these elements, in the same method. Most of those were relaxed by a learned potential and then loosely by DFT, which in a few left the potential's cell as it was.", "In our tests the cohesive energies of 22 transition metals missed by 0.4 eV per atom on average, and a compound carries its elements' errors in proportion.", "The states at the Fermi level are averaged over about 0.1 eV.", "A label such as Ti1 counts that element's sites, in the structure's order.", "Our list of phases has no other structure of this formula, so none was compared."], "structure": {"cell": {"a": 10.224, "c": 3.6}, "sites": [["Ti", "2a", 0, 0, 0], ["Ti", "8h", 0.3054, 0.3822, 0], ["Pd", "8h", 0.1171, 0.5956, 0], ["P", "8h", 0.0632, 0.2342, 0]], "relaxed_in": "r²SCAN", "before_relaxation": {"source": "a calculated one, made by putting other elements into a structure from the Materials Project or the Crystallography Open Database and relaxing it with the learned potential PET-OMat", "space_group": "I4/m", "cell": {"a": 10.296, "c": 3.589}, "sites": [["Ti", "2a", 0, 0, 0], ["Ti", "8h", 0.3078, 0.3816, 0], ["Pd", "8h", 0.116, 0.5964, 0], ["P", "8h", 0.0622, 0.2352, 0]]}}, "values": {"formation_energy_eV_per_atom": -1.021, "energy_above_hull_meV_per_atom": 16, "cohesive_energy_eV_per_atom": 5.13, "band_gap_eV": 0.0, "states_at_fermi_level_per_eV_per_atom": 0.58, "unenhanced_sommerfeld_coefficient_mJ_per_K2_per_mol_of_atoms": 1.37, "density_g_per_cm3": 6.96, "volume_Å3_per_atom": 14.47, "magnetic_order": "none", "dimensions_of_bonding": 3, "is_polar": false, "nearest_neighbours_Å": {"Pd–P": 2.38, "Ti–P": 2.48}, "neighbours": {"Ti1": "4 P at 2.48 Å and 8 Ti at 2.94 Å", "Ti2": "5 P (2 at 2.54, 2 at 2.61 and 1 at 2.90 Å), 4 Pd (2 at 2.80, 1 at 2.89 and 1 at 2.91 Å) and 6 Ti (2 at 2.94, 2 at 3.29 and 2 at 3.44 Å)", "Pd": "3 P (2 at 2.38 and 1 at 2.53 Å), 4 Ti (2 at 2.80, 1 at 2.89 and 1 at 2.91 Å) and 5 Pd (4 at 2.83 and 1 at 3.09 Å)", "P": "3 Pd (2 at 2.38 and 1 at 2.53 Å) and 6 Ti at 2.48 to 2.90 Å"}, "lowest_mixture_of_other_formulas": [{"formula": "TiP", "space_group": "P6_3/mmc", "share_of_atoms": 0.59, "formation_energy_eV_per_atom": -1.314, "structure_is_from": "the Materials Project"}, {"formula": "TiPd3", "space_group": "P6_3/mmc", "share_of_atoms": 0.359, "formation_energy_eV_per_atom": -0.658, "structure_is_from": "the Materials Project"}, {"formula": "Pd3P", "space_group": "Pnma", "share_of_atoms": 0.051, "formation_energy_eV_per_atom": -0.509, "structure_is_from": "the Materials Project"}], "energy_above_that_mixture_meV_per_atom": 16}, "notes_on_the_results": {"notes": ["Through its 4 P, Ti1 shares edges with 8 Ti, and corners with 4 Ti (Ti–P–Ti 137°) and 12 Pd. Through its 5 P, Ti2 shares edges with 8 Ti and 4 Pd, and corners with 9 Ti (Ti–P–Ti 133 to 142°) and 7 Pd. Through its 3 P, Pd shares edges with 4 Ti, and corners with 10 Ti and 6 Pd (Pd–P–Pd 70 to 98°).", "The formation energy is relative to ω-Ti (lower in r²SCAN than its usual form), fcc Pd (ferromagnetic in r²SCAN, unlike the real metal; the moments lower that metal by about 10 meV per Pd atom) and black P (measured enthalpies usually start from red P or else from white P, which lies higher).", "No lower state came from starting with parallel or opposed spins."]}, "run_times": {"relaxation_and_ground_state": ["The learned potential PET-MAD, first guess at the structure, which DFT may not use (13 atoms): 22 s on 4 vCPUs (AMD EPYC).", "r²SCAN single point, 12 runs: from 7 s (13 atoms, 160 k-points, light settings) to 1.7 min (26 atoms, 96 k-points, spin-polarised, light settings) on 4 vCPUs, summing to 7.5 min.", "r²SCAN relaxation (13 atoms, 192 k-points, 5 steps): 18 s on 4 vCPUs (AMD EPYC).", "r²SCAN single point with band energies (13 atoms, 324 k-points, bands at 195 k-points): 27 s on 4 vCPUs (AMD EPYC 9R45).", "Together these used 35 vCPU-minutes."]}}